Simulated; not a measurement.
{"formula": "MgPt2P", "space_group": "Pnma", "property": "optical response and colour of a metal", "method": {"name": "r²SCAN", "program": "dft", "known_error": "In our tests on 21 metals, its reflectance near 633 nm missed the measured one by 4 percentage points in the median, but by 19 to 28 in copper, TiN and AuAl₂, and in an earlier test by 38 in VN."}, "notes": ["The spectrum is that of independent particles, without local fields or spin–orbit coupling. The free electrons' damping isn't calculated, but taken as 0.1 eV. The transitions between bands are smeared by 0.1 eV, and their lifetimes, which would smooth peaks and dips, are left out.", "A reflectance is a flat surface's at normal incidence, and the colour is that of its mirror reflection in daylight. They and ε are means over polarisations. The film is free-standing and has that mean ε, and the sunlight is AM1.5G. The sphere is far smaller than the wavelength, and a value for a range is a mean over photon energy. The dip is the lowest clear local minimum from 390 to 750 nm, and its place is only rough.", "The lowest plasmon is taken as the first energy at which ε₁ rises through zero with an ε₂ under 2, or under 5 if that zero is sharp. The strongest peak of energy loss can lie far higher. Over 8 eV ε₁ often grazes zero, so the plasmon can be many eV wide, and another zero could have counted. Its energy hasn't been tested against measurement."], "values": {"unscreened_plasma_energy_of_free_electrons_eV": 2.9, "least_unscreened_plasma_energy_over_polarisations_eV": 1.66, "polarisation_of_plasmon_and_onset": "along b", "lowest_plasmon_eV": 20.41, "interband_onset_eV": null, "reflectance_percent": {"450 nm": 43, "550 nm": 40, "633 nm": 43, "650 nm": 44}, "permittivity_at_633_nm": {"ε1": 3.9, "ε2": 12}, "dip_in_reflectance": {"wavelength_nm": 560, "reflectance_percent": 40}, "interband_ε2": {"0.5 eV": 43, "0.75 eV": 25, "1 eV": 26, "1.25 eV": 23, "1.5 eV": 18, "2 eV": 11, "3 eV": 14, "5 eV": 8.3}, "colour_CIELAB": {"L*": 70, "a*": 2, "b*": -2, "C*": 3}, "sunlight_absorbed_by_an_opaque_piece_percent": 51, "daylight_through_a_10_nm_film_percent": 35, "width_of_hyperbolic_range_eV": 0.0, "absorption_of_a_small_sphere_in_water_um2_per_um3": {"400 to 700 nm": 13, "700 to 1350 nm": 6.1}, "mean_interband_ε2_from_800_to_2500_nm": 26}, "structure": {"cell": {"a": 6.72, "b": 6.792, "c": 5.509}, "sites": [["Mg", "4c", 0.0151, 0.25, 0.1557], ["Pt", "8d", 0.2045, 0.0426, 0.5701], ["P", "4c", 0.3646, 0.25, 0.8682]], "relaxed_in": "r²SCAN", "starting_structure": "a calculated one from the Alexandria database"}, "ground_state": {"method": "r²SCAN", "program": "dft", "energy_above_hull_meV_per_atom": 93, "magnetic_order": "none"}, "notes_on_the_results": {"notes": ["The free electrons' plasma energy is 2.90 eV (1.7 along a, 3.9 along b and 2.7 along c). The plasmon is given for light polarised along b, where the crystal conducts best. That polarisation's ε₁ first rises through zero at 1.46 eV, but with an ε₂ of 16 that is too damped to count as a plasmon. The lowest zero that is sharp, or has little loss, is the plasmon at 20.41 eV.", "Up to 8 eV, the mean ε₂ of the transitions between bands has a local peak of 15 at 2.7 eV. For light polarised along b, the ε₂ of the transitions between bands is already over 1 at 0.3 eV, the lowest energy that is looked at, so no onset is given. A clear window, in which it stays under 1 just above the plasmon, is looked for only where the plasmon lies under 5 eV.", "At 633 nm, by axis, ε is 9.8 + 12i along a, 5.1 + 11i along b and −3.2 + 14i along c. Depending on the polarisation, it reflects 39% along a, 38% along b and 53% along c, a contrast of 15 points.", "The absorption of a small sphere of it in water has no strong, clear peak between 0.5 and 5 eV, but rises to 50 μm² per μm³ by 5 eV. The sphere's plasmon needs ε₁ near −3.5 and a small ε₂.", "From 4.21 eV to 5.92 eV, ε₁ is negative for one polarisation and positive for another, and that is the widest of several such stretches. But to count as hyperbolic it has to be larger in size than ε₂ in both, and no such range is 0.05 eV wide. Within that stretch it comes nearest at 4.92 eV, where ε is 2.0 + 8.8i along a, −2.3 + 9.2i along b and 2.2 + 7.3i along c."]}, "run_times": {"this_property": ["r²SCAN single point with independent-particle optics (16 atoms, 240 k-points, 120-point k-mesh for the optics, 220 bands, k·p interpolation between the k-points): 3.9 min on 4 vCPUs (Intel Xeon)."]}}